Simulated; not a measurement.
{"formula": "Ca3Ir2C", "space_group": "C2/c", "property": "surface energy and work function", "of": {"face": "(1 3 1)", "termination": "Ca3IrC, with Ir at 0.19 Å beneath it as cut"}, "method": {"name": "r²SCAN on a slab", "program": "dft", "known_error": "In our r²SCAN tests, work functions were 0.2 eV too low on average and up to 0.7 (37 faces of 16 crystals), and five elements' mean surface energies within 21% of measurement; compounds' are untested."}, "notes": ["The surface stress is rough: in our test on one face of a metal, it went from 0.8 to 1.9 N/m with the mesh and the thickness.", "The slab is bare and stoichiometric. A learned potential (PET-OMat) chose its cut and starting positions, from which r²SCAN relaxed it. A reconstruction may have been missed, and no other thickness was tried.", "The values leave out spin–orbit coupling."], "caution": "Some of these results are doubtful; see the notes after them.", "structure": {"cell": {"a": 8.985, "b": 8.305, "c": 7.052, "beta": 103.4}, "sites": [["Ca", "4e", 0, 0.1099, 0.25], ["Ca", "8f", 0.1728, 0.4304, 0.9812], ["Ir", "8f", 0.1664, 0.2281, 0.6305], ["C", "4e", 0, 0.7855, 0.25]], "relaxed_in": "r²SCAN", "starting_structure": "a calculated one from the Alexandria database", "slab": {"atoms": 60, "thickness_A": 12.0, "surface_cell": {"a": 8.51, "b": 12.64, "gamma": 81.1}}}, "values": {"surface_energy_J_per_m2": 0.98, "work_function_eV": 3.05, "tensile_surface_stress_averaged_over_directions_N_per_m": 0.9, "outer_atoms_move_out_from_slab_middle_A": {"Ca": {"least": -0.14, "greatest": 0.22}, "Ir": -0.27, "C": -0.1}}, "ground_state": {"method": "r²SCAN", "program": "dft", "energy_above_hull_meV_per_atom": 0, "magnetic_order": "none"}, "notes_on_the_results": {"notes": ["The final run, on a finer mesh than the relaxation's, leaves forces of up to 0.14 eV/Å, so the moves are rough.", "The cut breaks 20.7 Ca–Ir (2.92 to 3.41 Å) and 3.8 Ca–C (2.67 to 2.69 Å) bonds per nm², besides 1.9 Ca–C (3.33 Å) contacts, for the two new faces together."]}, "run_times": {"this_property": ["The learned potential PET-OMat, first guess at the structure, which DFT may not use (12 atoms): 9 s on 4 vCPUs (AMD EPYC).", "The learned potential PET-OMat, screening and relaxations of candidate slabs, 3 runs (at most 112 atoms): from 99 s (1 face) to 9.4 min (16 faces) on 16 vCPUs (AMD EPYC), summing to 13 min.", "r²SCAN relaxation in a fixed cell, 4 runs (cell with vacuum): from 80 s (60 atoms, 15 k-points, 7 steps) to 5.3 min (60 atoms, 15 k-points, 15 steps) on 16 vCPUs, summing to 9.7 min.", "r²SCAN single point, 7 runs: from 28 s (12 atoms, 945 k-points) to 2.2 min (60 atoms, 35 k-points, cell with vacuum) on 16 vCPUs, summing to 7.9 min.", "Together these used 8.2 vCPU-hours.", "These runs were for 4 cuts of its faces together."]}}